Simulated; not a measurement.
{"formula": "Th7Te12", "space_group": "P-6", "property": "Bader charges", "method": {"name": "r²SCAN+rVV10, with Bader's analysis of the density", "program": "our DFT code", "known_error": "In our tests on over 100 crystals, our DFT code's and VASP's mean charges of an element differed by 0.01 e in the median, and by about 0.3 e at most, in perchlorates, where our DFT code's match a calculation with all the electrons."}, "notes": ["Sites are numbered by element in the order of the structure's list, and are given only where an element's atoms differ by 0.05 e or more.", "A Bader charge is not an oxidation state: in a salt it's usually smaller, and in an alloy it also counts how the atoms share the space.", "Our own script averages the atoms' charges, and gives any maximum of the density on a bond between two like atoms of a non-metal or metalloid to those atoms.", "Electrons between the atoms, as in an electride, count as an atom's unless the density has a maximum there.", "The values leave out spin–orbit coupling."], "caution": "The crystal's structure or ground state is in some doubt; see the notes after the results.", "structure": {"cell": {"a": 12.517, "c": 4.359}, "sites": [["Th", "1a", 0, 0, 0], ["Th", "3j", 0.1617, 0.439, 0], ["Th", "3k", 0.4516, 0.2879, 0.5], ["Te", "3j", 0.2556, 0.2471, 0], ["Te", "3j", 0.5082, 0.1327, 0], ["Te", "3k", 0.0046, 0.2179, 0.5], ["Te", "3k", 0.1355, 0.6138, 0.5]], "relaxed_in": "r²SCAN+rVV10", "starting_structure": "a calculated one from the Materials Project"}, "values": {"mean_charges_e": {"Th": 1.84, "Te": -1.07}, "charges_of_unlike_sites_e": {"Th1": 1.92, "Th2": 1.85, "Th3": 1.8, "Te1": -0.98, "Te2": -1.13, "Te3": -1.06, "Te4": -1.12}, "mean_basin_volumes_Å3": {"Th": 24.5, "Te": 35.0}}, "ground_state": {"method": "r²SCAN+rVV10", "program": "our DFT code", "energy_above_hull_meV_per_atom": 0, "magnetic_order": "ferrimagnetic"}, "notes_on_the_results": {"notes": ["The remaining notes are on the crystal's structure and ground state.", "DFT often gives a metal weak moments that the real one lacks, so this one's may not be real."]}, "run_times": {"this_property": ["Our DFT code, r²SCAN+rVV10 single point with Bader charges (19 atoms, 192 k-points, spin-polarised): 2.5 min on 16 vCPUs (AMD EPYC)."]}}